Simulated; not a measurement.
{"property": "core-level binding energies and their shifts (XPS)", "surface": "α-cristobalite SiO₂(101) with 4.9 single silanols per nm²", "species": "AlI3 (aluminium triiodide), adsorbed whole. Its Al is bonded to 1 O of the surface. It accepts 3 hydrogen bonds.", "structure_from": "r²SCAN+rVV10 in our DFT code relaxed it, after a search with a learned potential. It's the lowest structure found in which the adsorbate stays whole, and its reactions, which may lead lower, weren't searched for. In that functional it lies at -1.70 eV from the clean slab and the free adsorbate.", "series": ["Core levels after adsorption of compounds of Al on α-cristobalite SiO₂(101) with 4.9 single silanols per nm², changing the ligands", "Core levels after adsorption of the compounds MI3 on α-cristobalite SiO₂(101) with 4.9 single silanols per nm², changing the central atom M", "Core levels after adsorption of AlI3 on the metals, nitrides and oxides that meet in selective deposition, changing the surface"], "slab": "The slab was cut from the bulk crystal, with two sheets of tetrahedra. Its lowest layers are held at the bulk's places, and their cut bonds are capped with H. Its top was annealed with the learned potential PET-MAD-S 1.6, and r²SCAN+rVV10 then chose among several forms. Here its cell has 64 O, 32 Si, 16 H, Al and 3 I in all, on 1.63 nm², which makes 0.61 of the added species per nm².", "definition": "A binding energy is the energy that takes one electron out of that atom's core shell, with the other electrons relaxed and the nuclei held, as in the main line of an X-ray photoelectron spectrum (XPS). It counts from the clean face's vacuum level, with the substrate's own lines held where they are on the clean face, as spectra are aligned in practice. A measured spectrum counts from the sample's Fermi level, and so lies several eV lower, so it's the distances between the lines here, the substrate's included, that compare with one. A shift is this line less the other, so that a positive one is a higher binding energy. Its initial-state part is the change in the depth of the shell's Kohn–Sham level without a hole, and its final-state part is the rest, which is negative where the hole is better screened. Satellites, multiplets and vibrations are left out.", "method": "Plane-wave PAW DFT in VASP 6.6.1, in r²SCAN, HSE06 and PBEsol, all on that one structure, with a cutoff of 450 eV, real-space projectors, Gaussian smearing of 0.05 eV, the Γ point, and the Coulomb kernel cut off across the vacuum. The PAW files are O, Si_GW, H, Al_GW and I. Each energy is the difference of two self-consistent total energies, with and without the hole (ΔSCF). The hole is spherical and has no spin, and the rest of the core is frozen. The runs have no spin. The electron leaves the slab. Our own classical correction turns the thin slab, with a hole in every cell, into a thick solid with one hole. It treats the hole as a charge in a layered dielectric (after Komsa and Pasquarello, Phys. Rev. Lett. 110, 095505, 2013), whose permittivity is the slab's own answer to a field in r²SCAN. With a hole the bands' fillings are held, with few or no empty bands, so VASP's warnings of too few bands and of their order are expected. The energy is minimised until a step gains under 3 meV, or for at most 16 steps (twice, if those still gain over 30), in PBEsol from the ground state's orbitals, and then in each other functional from the last one's. That aims at the state which grows out of the ground state, though where the hole pulls an empty level down, electrons can drift into it. Charges are Bader's, from critic2, and count the hole's own. They're only a rough guide to a shift, since a hole makes its atom's basin swell, and the border between two atoms of one element moves easily. So a species' gain of Bader electrons overstates what the hole draws from the slab, most of all where its atom is bonded to the surface. A bond here is a distance within about 0.4 Å of the sum of two covalent radii.", "scale": "The calculation gives only differences, so each functional is made to match one measured line of each element, which no shift depends on: Al 2p3/2 at 72.7 eV from the Fermi level in aluminium (as given by Preobrajenski et al., 2021), with HSE06 made to match r²SCAN on AlCl3 gas instead; I 3d5/2 at 627.56 eV in HI gas (as given by Beach, 1985); O 1s at 539.9 eV in H2O gas (as given by Ozaki et al., 2016); Si 2p3/2 at 107.1 eV in SiH4 gas (our estimate from the 107.3 eV that Ozaki et al., 2016 give for Si 2p, which we take for the doublet's centre). ", "known_errors": "Our lab check was on OH, water and small molecules on oxides, half of them on TiO₂. r²SCAN missed 14 measured shifts between two lines of one element in one sample by 0.30 eV on average, or 11% of their mean size (HSE06 by 0.31 eV and PBEsol by 0.29 eV), and by 1.1 at most, and had the right sign in 14 of the 14 of 0.2 eV or more. It missed 4 distances between lines of unlike elements by 0.34 eV on average, or 0.16% (HSE06 by 0.26 eV and PBEsol by 0.53 eV), and by 0.5 at most. That met our own marks. It had no case like this one, with such a species on this sort of substrate, so these values' errors may be larger. The scale of Al is set in a metallic crystal, and carries over to other materials less well. On such scales r²SCAN's binding energies of gases were off from measurements by -0.1 to +0.1 eV for Sn, -1.2 to -0.3 eV for Ti, -1.1 to -0.3 eV for Cr, +0.3 to +0.4 eV for Fe and +0.2 to +0.9 eV for Co (at most 0.3%), and no other element was tested. A distance between such a line and another element's has that error too, and shifts between like compounds should be surer. On the molecules by which we chose the PAW files, r²SCAN's shifts differed on average from those of all-electron PySCF, whose whole core relaxes, by 0.15 eV for Al (6%; 6 molecules; 0.09 eV in the final-state part alone), 0.05 eV for I (1%; 3 molecules; 0.32 eV in the final-state part alone), 0.03 eV for O (2%; 8 molecules; 0.05 eV in the final-state part alone) and 0.18 eV for Si (7%; 6 molecules; 0.11 eV in the final-state part alone). In tests on a few insulators and semiconductors, a line moved by 0.03 eV on average and 0.16 at most with the holes twice as far apart, at the same coverage (21 holes, in PBEsol); by 0.03 eV on average and 0.10 at most with a thicker slab (9 holes, in PBEsol); by 0.01 eV on average and 0.08 at most with a finer k-mesh (15 holes, in PBEsol); by 0.03 eV on average and 0.13 at most with a cutoff of 600 eV and exact projectors (9 holes, in r²SCAN). Between our thin slabs of one compound, the distance of the substrate's own lines from each other varies by up to about 0.4 eV (0.7 in SrTiO₃). No shift of a surface species from a free molecule was checked against measurements, and such a one also has the error of the face's vacuum level. The lines are for this coverage, and include the field of the species in the other cells. In three PBEsol tests outside metals, a quarter of the coverage moved a line by 0.14 to 0.37 eV, or 14 to 27% of the species' change to the vacuum level. A line also depends on its structure: bonds 0.02 Å shorter moved one molecule's Hf 4f by 0.22 eV.", "substrate": {"about": "Its own lines are of a hole on one atom near the clean slab's middle, which is only 4 Å under its outermost atoms, moved by their initial-state shifts to the mean of that element's atoms there.", "binding_energy_eV": {"Si 2p3/2": {"r²SCAN": 108.64, "HSE06": 108.69, "PBEsol": 108.4}, "O 1s": {"r²SCAN": 537.97, "HSE06": 537.95, "PBEsol": 537.94}}, "electronic_permittivity_in_the_slab's_middle_in_r²SCAN": 2.2, "change_of_the_vacuum_level_from_the_clean_face's_in_r²SCAN_eV": 0.26}, "lines": [{"line": "Al 2p3/2", "atom": "Al1", "which_is": "Al in AlI3, bonded to 3 I, and to O of the surface", "atoms_like_it_with_itself": 1, "bond_lengths_ang": {"I": [2.5, 2.51, 2.54], "surface O": [1.86]}, "height_over_the_clean_face's_outermost_heavy_atom_ang": 1.7, "binding_energy_eV": {"r²SCAN": 80.88, "HSE06": 80.87, "PBEsol": 80.67}, "shifts": [{"from": "free AlI3's Al bonded to 3 I", "eV": {"r²SCAN": -0.79, "HSE06": -0.85, "PBEsol": -0.84}, "initial-state_part_in_r²SCAN_eV": -0.33, "final-state_part_in_r²SCAN_eV": -0.46}], "in_r²SCAN": {"bader_charge_without_and_with_the_hole_e": [2.23, 1.74], "species'_gain_of_bader_electrons_with_the_hole": 0.14, "correction_for_the_hole's_images_already_included_eV": 2.24}}, {"line": "I 3d5/2", "atom": "I2", "which_is": "I in AlI3, bonded to Al", "atoms_like_it_with_itself": 3, "bond_lengths_ang": {"Al": [2.5]}, "hydrogen_bonds": ["accepted from O, 2.88 Å from the H"], "height_over_the_clean_face's_outermost_heavy_atom_ang": 1.9, "binding_energy_eV": {"r²SCAN": 625.63, "HSE06": 625.65, "PBEsol": 625.66}, "shifts": [{"from": "free AlI3's I bonded to Al", "eV": {"r²SCAN": -0.91, "HSE06": -0.92, "PBEsol": -0.91}, "initial-state_part_in_r²SCAN_eV": -0.35, "final-state_part_in_r²SCAN_eV": -0.56}], "in_r²SCAN": {"bader_charge_without_and_with_the_hole_e": [-0.7, 0.06], "species'_gain_of_bader_electrons_with_the_hole": 0.09, "range_of_the_like_atoms'_initial-state_shifts_from_this_one_eV": [-0.08, 0.15], "correction_for_the_hole's_images_already_included_eV": 2.24}}, {"line": "O 1s", "atom": "O3", "which_is": "surface O bonded to H and Si, and to Al of the species", "atoms_like_it_with_itself": 1, "bond_lengths_ang": {"H": [0.99], "Si": [1.7], "species Al": [1.86]}, "hydrogen_bonds": ["donated to O, 1.87 Å from the H"], "height_over_the_clean_face's_outermost_heavy_atom_ang": -0.1, "binding_energy_eV": {"r²SCAN": 539.88, "HSE06": 539.87, "PBEsol": 539.74}, "shifts": [{"from": "the substrate's own line", "eV": {"r²SCAN": 1.9, "HSE06": 1.92, "PBEsol": 1.8}, "initial-state_part_in_r²SCAN_eV": 1.95, "final-state_part_in_r²SCAN_eV": -0.05}], "in_r²SCAN": {"bader_charge_without_and_with_the_hole_e": [-1.58, -0.97], "correction_for_the_hole's_images_already_included_eV": 2.12}}], "agreement_of_the_functionals": {"shifts_whose_sign_they_agree_on": 3, "shifts_whose_sign_they_disagree_on": 0, "their_mean_span": "0.06 eV, or 5% of the shifts' mean size"}, "clean_face's_top_atoms'_binding_energies_in_r²SCAN_eV": ["O bonded to H and Si, 0.3 Å deep: 538.52", "O bonded to 2 Si, 1.3 Å deep: 538.13", "O bonded to 2 Si, 1.9 Å deep: 538.04", "O bonded to 2 Si, 2.9 Å deep: 537.98"], "structure": {"about": "In Å, with z along the outward normal. The atoms with lines are numbered, and the rest of the species and the slab's nearest atoms follow.", "cell_ang": [[12.857, 0.0, 0.0], [-2.052, 12.692, 0.0], [0.0, 0.0, 21.0]], "atoms": ["Al1 0.00 0.00 0.00", "I2 -0.76 2.38 0.16", "O3 0.04 -0.32 -1.83", "I -1.68 -1.76 0.74", "I 2.34 -0.48 0.76", "H 0.05 -1.29 -2.03", "Si 0.20 0.63 -3.23", "O 0.36 -0.51 -4.35", "O -1.14 1.46 -3.47", "O 1.46 1.60 -3.06", "H -3.30 -0.79 -1.27", "O 0.11 -3.15 -2.21", "H 3.38 -2.61 -0.88", "H -3.29 2.70 -1.17", "H -0.24 -3.49 -1.37", "O 2.55 -1.62 -3.47", "Si 1.45 -1.68 -4.63", "O -3.52 -0.26 -2.05"]}, "run_times": ["the ground state of a slab in VASP, in PBEsol and then r²SCAN and then HSE06, with its answer to a field (116 atoms): 1,368 s on 16 vCPUs (Intel Xeon).", "a core hole of a slab in VASP, in PBEsol and then r²SCAN and then HSE06, 3 runs (116 atoms): 584 to 1,013 s each on 16 vCPUs (AMD EPYC)."]}